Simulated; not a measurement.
{"formula": "CeAl4", "space_group": "I4/mmm", "property": "optical response and colour of a metal", "method": {"name": "r²SCAN", "program": "dft", "known_error": "In our tests on 21 metals, its reflectance near 633 nm missed the measured one by 4 percentage points in the median, but by 19 to 28 in copper, TiN and AuAl₂, and in an earlier test by 38 in VN."}, "notes": ["The spectrum is that of independent particles, without local fields or spin–orbit coupling. The free electrons' damping isn't calculated, but taken as 0.1 eV. The transitions between bands are smeared by 0.1 eV, and their lifetimes, which would smooth peaks and dips, are left out.", "A reflectance is a flat surface's at normal incidence, and the colour is that of its mirror reflection in daylight. They and ε are means over polarisations. The film is free-standing and has that mean ε, and the sunlight is AM1.5G. The sphere is far smaller than the wavelength, and a value for a range is a mean over photon energy. The dip is the lowest clear local minimum from 390 to 750 nm, and its place is only rough.", "These are the figures of the magnetic order that is given, and can change much with that order. The plasma energy and colour can be far off if the moments are false. Correlation, which makes the electrons of a narrow f band heavier, is left out, so the real plasma energies are probably lower. r²SCAN misplaces the f levels of Ce, so the transitions from or to them are unreliable.", "The lowest plasmon is taken as the first energy at which ε₁ rises through zero with an ε₂ under 2, or under 5 if that zero is sharp. The strongest peak of energy loss can lie far higher. Over 8 eV ε₁ often grazes zero, so the plasmon can be many eV wide, and another zero could have counted. Its energy hasn't been tested against measurement.", "The remaining notes are on the crystal's structure and ground state.", "r²SCAN leaves the 4f electron of trivalent Ce at the Fermi level, which can make an insulator a metal. A partly filled 4f shell has several states in r²SCAN, and a calculation can end in one that is up to 0.1 eV per atom above the lowest.", "r²SCAN can give a metal moments that are too large, or that the real one lacks, and can choose the wrong order."], "caution": "The crystal's structure or ground state is in some doubt; see the notes after the results.", "values": {"unscreened_plasma_energy_of_free_electrons_eV": 4.52, "polarisation_of_plasmon_and_onset": "none, as they are those of the mean ε", "lowest_plasmon_eV": 13.81, "interband_onset_eV": null, "reflectance_percent": {"450 nm": 63, "550 nm": 58, "633 nm": 56, "650 nm": 56}, "permittivity_at_633_nm": {"ε1": 1.8, "ε2": 25}, "dip_in_reflectance": {"wavelength_nm": 650, "reflectance_percent": 56}, "interband_ε2": {"0.5 eV": 65, "0.75 eV": 54, "1 eV": 45, "1.25 eV": 34, "1.5 eV": 27, "2 eV": 25, "3 eV": 19, "5 eV": 6.9}, "colour_CIELAB": {"L*": 81, "a*": 0, "b*": -4, "C*": 4}, "sunlight_absorbed_by_an_opaque_piece_percent": 37, "daylight_through_a_10_nm_film_percent": 16, "width_of_hyperbolic_range_eV": 0.0, "absorption_of_a_small_sphere_in_water_um2_per_um3": {"400 to 700 nm": 10, "700 to 1350 nm": 4.7}, "mean_interband_ε2_from_800_to_2500_nm": 44}, "structure": {"cell": {"a": 4.292, "c": 11.174}, "sites": [["Ce", "2a", 0, 0, 0], ["Al", "4d", 0, 0.5, 0.25], ["Al", "4e", 0, 0, 0.3868]], "relaxed_in": "r²SCAN", "starting_structure": "a calculated one from the Materials Project"}, "ground_state": {"method": "r²SCAN", "program": "dft", "energy_above_hull_meV_per_atom": 29, "magnetic_order": "ferromagnetic", "kind_of_order_is_decided_in_this_method": false}, "notes_on_the_results": {"notes": ["The free electrons' plasma energy is 4.52 eV (4.5 across c and 4.6 along c). The mean ε₁ first rises through zero at 1.77 eV, but with an ε₂ of 24 that is too damped to count as a plasmon. The lowest zero that is sharp, or has little loss, is the plasmon at 13.81 eV.", "The mean ε₂ of the transitions between bands is already over 1 at 0.3 eV, the lowest energy that is looked at, so no onset is given. A clear window, in which it stays under 1 just above the plasmon, is looked for only where the plasmon lies under 5 eV.", "The absorption of a small sphere of it in water has no strong, clear peak between 0.5 and 5 eV, but rises to 53 μm² per μm³ by 5 eV. The sphere's plasmon needs ε₁ near −3.5 and a small ε₂.", "From 1.75 eV to 1.93 eV, ε₁ is negative for one polarisation and positive for another, and that is the widest of several such stretches. But to count as hyperbolic it has to be larger in size than ε₂ in both, and no such range is 0.05 eV wide. Within that stretch it comes nearest at 1.81 eV, where ε is 1.2 + 25i across c and −1.0 + 24i along c.", "The remaining notes are on the crystal's structure and ground state.", "Another structure of this formula, one built by analogy with a form of SmAl₄, in space group Imma, lies 8 meV per atom below the crystal.", "The magnetic order is undecided, since the lowest states are too close to rank with confidence."]}, "run_times": {"this_property": ["r²SCAN single point with independent-particle optics (5 atoms, 864 k-points, 43 empty bands, spin-polarised): 8.8 min on 4 vCPUs (AMD EPYC)."]}}